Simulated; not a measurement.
{"formula": "Mn15SnO24", "space_group": "R-3", "property": "Bader charges", "method": {"name": "r²SCAN+U (U = 1.7 eV on Mn), with Bader's analysis of the density", "program": "our DFT code", "known_error": "In our tests on over 100 crystals, our DFT code's and VASP's mean charges of an element differed by 0.01 e in the median, and by about 0.3 e at most, in perchlorates, where our DFT code's match a calculation with all the electrons."}, "notes": ["Sites are numbered by element in the order of the structure's list, and are given only where an element's atoms differ by 0.05 e or more.", "A Bader charge is not an oxidation state: in a salt it's usually smaller, and in an alloy it also counts how the atoms share the space.", "Our own script averages the atoms' charges, and gives any maximum of the density on a bond between two like atoms of a non-metal or metalloid to those atoms.", "Electrons between the atoms, as in an electride, count as an atom's unless the density has a maximum there.", "The values leave out spin–orbit coupling.", "The remaining notes are on the crystal's structure and ground state.", "r²SCAN+U can choose the wrong magnetic order, or give one to a crystal that really has none."], "caution": "The crystal's structure or ground state is in some doubt; see the notes after the results.", "values": {"mean_charges_e": {"Mn": 1.81, "Sn": 2.57, "O": -1.24}, "charges_of_unlike_sites_e": {"Mn1": 1.86, "Mn2": 1.79, "Mn3": 1.81, "O1": -1.22, "O2": -1.24, "O3": -1.22, "O4": -1.28}, "mean_basin_volumes_Å3": {"Mn": 8.6, "Sn": 9.7, "O": 12.3}}, "structure": {"cell": {"a": 13.439, "c": 8.306}, "sites": [["Mn", "9d", 0.5, 0, 0.5], ["Mn", "18f", 0.0117, 0.2418, 0.5246], ["Mn", "18f", 0.0716, 0.8929, 0.1396], ["Sn", "3b", 0, 0, 0.5], ["O", "18f", 0.0047, 0.2732, 0.7942], ["O", "18f", 0.025, 0.5343, 0.2521], ["O", "18f", 0.0531, 0.8824, 0.9023], ["O", "18f", 0.066, 0.9162, 0.3697]], "relaxed_in": "r²SCAN+U (U = 1.7 eV on Mn)", "starting_structure": "a guess, made by putting other elements into another crystal's structure, and relaxing or resizing it with learned potentials"}, "ground_state": {"method": "r²SCAN+U", "program": "our DFT code", "energy_above_hull_meV_per_atom": 10, "magnetic_order": "ferromagnetic", "kind_of_order_is_decided_in_this_method": false}, "notes_on_the_results": {"notes": ["The remaining notes are on the crystal's structure and ground state.", "The crystal comes out as a metal with its U, which suits insulators: a U favours moments, and an order of charges or orbitals that would open a gap can be missed."]}, "run_times": {"this_property": ["Our DFT code, r²SCAN+U single point with Bader charges (40 atoms, 256 k-points, spin-polarised): 2.9 min on 16 vCPUs (AMD EPYC)."]}}